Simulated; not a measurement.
{"formula": "Ga2AlCrO6", "space_group": "R3", "property": "phonon spectrum", "method": {"name": "harmonic phonons by finite displacements in r²SCAN+U", "program": "The DFT code for the forces and phonopy 4.13 for the interpolation, with our own scripts for the force constants and sums", "known_error": "In our tests of r²SCAN on magnetic insulators, mostly with a U, the highest optical frequency at Γ, without any longitudinal shift, was typically 1% from the measured one and at worst 35% (17 crystals), and the entropy, which lacks the spins' part, up to 22% too low (4)."}, "notes": ["The force constants are from frozen waves at 8 distinct wavevectors, on a superlattice that is at least 9 Å across.", "Its magnetic state has less symmetry than its space group, as has any distortion that comes with it, which can split modes, and where it makes two kinds of one named point, the softer is listed.", "The LO–TO splitting is from Born charges and ε∞ found by perturbation theory with PBEsol+U, on the crystal as relaxed in PBEsol+U, with a U of 2.8 eV on Cr, so the longitudinal modes and the highest frequency are less sure than the rest.", "The optical frequencies at Γ are without the shift of the longitudinal modes.", "On a superlattice under 10 Å across the displacements may be off by 5% or more, since it has few of the long waves on which they rest.", "The sums over the modes are given whether or not the crystal survives to each temperature, and leave out anharmonicity, thermal expansion and the spins' part.", "An instability between the calculated wavevectors could be missed, as could a weak one to a uniform strain.", "The Debye temperature is that of a Debye spectrum with the same mean frequency, and can lie far from the usual one, which rests on the sound waves.", "The dispersion's lines are in the reciprocal axes of the conventional cell, and run from Γ up to the wave that doubles the primitive cell. A point with * is interpolated, which is least sure for the lowest branches, and can make a real mode imaginary. At ζ = 0 the longitudinal modes have their shift for that direction. On a superlattice under 10 Å across, a low mode with * can be off by half or more, as one was in our test of HfVGe. The moments make some equivalent directions unlike. Each line is only one of those, and its indices don't say which.", "Wavevectors q are in the reciprocal axes of the conventional cell.", "The remaining notes are on the crystal's structure and ground state.", "In our tests on oxides, the gap in r²SCAN with a U missed measured ones by 0.5 eV on average, and was about as often too wide as too narrow.", "r²SCAN+U can choose the wrong magnetic order, or give one to a crystal that really has none."], "structure": {"cell": {"a": 4.935, "c": 13.35}, "sites": [["Ga", "3a", 0, 0, 0], ["Ga", "3a", 0, 0, 0.4992], ["Al", "3a", 0, 0, 0.2069], ["Cr", "3a", 0, 0, 0.7055], ["O", "9b", 0.0292, 0.3488, 0.2741], ["O", "9b", 0.0373, 0.6712, 0.7772]], "relaxed_in": "r²SCAN+U (U = 1 eV on Cr)", "starting_structure": "a calculated one from the Alexandria database"}, "values": {"has_imaginary_modes": false, "highest_frequency_cm-1": 745, "optical_frequencies_at_gamma_cm-1": [190, 234, 234, 237, 288, 288, 334, 334, 373, 378, 378, 429, 429, 454, 480, 480, 486, 526, 526, 542, 575, 591, 591, 650, 680, 681, 711], "highest_longitudinal_frequency_at_gamma_cm-1": 745, "frequencies_at_zone_boundary_cm-1": {"q = (0, 1/2, 1)": [144, 171, 175, 184, 199, 243, 265, 266, 279, 308, 347, 364, 382, 396, 416, 427, 457, 463, 482, 512, 529, 562, 573, 582, 596, 636, 664, 691, 704, 726], "q = (1/2, 0, 1/2)": [148, 156, 165, 166, 201, 206, 285, 293, 310, 322, 341, 352, 373, 390, 418, 432, 457, 469, 478, 492, 515, 550, 569, 573, 596, 616, 691, 699, 728, 730], "q = (0, 0, 3/2)": [148, 148, 161, 161, 194, 200, 298, 320, 320, 338, 353, 353, 381, 381, 418, 418, 443, 484, 485, 492, 521, 521, 601, 616, 616, 638, 659, 659, 729, 743]}, "dispersion_cm-1": {"(ζ, 0, 0)": {"ζ = 0": [0, 0, 0, 190, 234, 234, 237, 288, 303, 334, 336, 373, 378, 388, 429, 431, 454, 480, 486, 495, 526, 542, 575, 585, 591, 650, 679, 681, 711, 745], "ζ = 3/4*": [127, 144, 176, 196, 199, 208, 264, 292, 317, 324, 348, 360, 380, 396, 412, 426, 449, 461, 485, 514, 530, 546, 572, 589, 607, 627, 672, 682, 723, 733], "ζ = 3/2": [144, 171, 175, 184, 199, 243, 265, 266, 279, 308, 347, 364, 382, 396, 416, 427, 457, 463, 482, 512, 529, 562, 573, 582, 596, 636, 664, 691, 704, 726]}, "(ζ, ζ, 0)": {"ζ = 0": [0, 0, 0, 190, 234, 234, 237, 288, 303, 334, 336, 373, 378, 388, 429, 431, 454, 480, 486, 495, 526, 542, 575, 585, 591, 650, 679, 681, 711, 745], "ζ = 1/3*": [153, 164, 171, 176, 194, 210, 266, 288, 304, 319, 343, 360, 375, 394, 410, 437, 458, 468, 491, 500, 511, 554, 566, 578, 591, 622, 682, 701, 718, 724], "ζ = 1/2": [144, 171, 175, 184, 199, 243, 265, 266, 279, 308, 347, 364, 382, 396, 416, 427, 457, 463, 482, 512, 529, 562, 573, 582, 596, 636, 664, 691, 704, 726]}, "(0, 0, ζ)": {"ζ = 0": [0, 0, 0, 190, 234, 234, 271, 288, 288, 334, 334, 378, 378, 423, 429, 429, 480, 480, 480, 486, 526, 526, 571, 591, 591, 650, 680, 681, 710, 733], "ζ = 3/4*": [86, 88, 149, 192, 205, 207, 265, 304, 305, 334, 352, 376, 384, 394, 423, 428, 452, 477, 487, 498, 523, 525, 586, 597, 605, 643, 671, 674, 721, 738], "ζ = 3/2": [148, 148, 161, 161, 194, 200, 298, 320, 320, 338, 353, 353, 381, 381, 418, 418, 443, 484, 485, 492, 521, 521, 601, 616, 616, 638, 659, 659, 729, 743]}}, "density_of_states": {"bin_width_cm-1": 40, "percent_of_modes": [0, 0, 1, 4, 9, 5, 4, 7, 7, 8, 7, 8, 7, 6, 8, 5, 3, 6, 4]}, "mean_frequency_cm-1": 424, "mean_frequency_by_element_cm-1": {"Ga": 236, "Al": 414, "Cr": 336, "O": 503}, "debye_temperature_of_the_mean_frequency_K": 813, "widest_gap_cm-1": 0, "zero_point_energy_meV_per_atom": 78.8, "vibrational_free_energy_meV_per_atom": {"50 K": 79, "100 K": 78, "200 K": 73, "298 K": 62, "600 K": -6, "1000 K": -151}, "vibrational_entropy_J_per_K_mol_atoms": {"50 K": 0.3, "100 K": 2.1, "200 K": 8.0, "298 K": 14.1, "600 K": 28.4, "1000 K": 40.4}, "isochoric_heat_capacity_J_per_K_mol_atoms": {"50 K": 1.1, "100 K": 4.8, "200 K": 12.7, "298 K": 17.5, "600 K": 22.6, "1000 K": 24.1}, "isochoric_specific_heat_at_298_K_J_per_g_K": 0.558, "mean_on_site_force_constant_N_per_m": {"Ga": 285, "Al": 300, "Cr": 402, "O": 260}, "rms_displacement_along_one_axis_at_298_K_Å": {"Ga": 0.058, "Al": 0.057, "Cr": 0.051, "O": 0.062}, "rms_displacement_along_one_axis_at_0_K_Å": {"Ga": 0.035, "Al": 0.042, "Cr": 0.034, "O": 0.049}, "rms_displacement_by_axis_at_298_K_Å": {"Ga": {"c": 0.061, "perpendicular to c": 0.056}, "Al": {"c": 0.059, "perpendicular to c": 0.056}, "Cr": {"c": 0.053, "perpendicular to c": 0.05}, "O": {"c": 0.066, "perpendicular to c": 0.061}}}, "ground_state": {"method": "r²SCAN+U", "program": "dft", "energy_above_hull_meV_per_atom": 20, "magnetic_order": "antiferromagnetic"}, "notes_on_the_results": {"notes": ["The zone's boundary is listed only where a wave doubles the cell. The softest mode there has 67% of its kinetic energy on Ga, 15% on O and 12% on Cr. Ga moves furthest.", "The spectrum has no gap wider than 6 cm⁻¹.", "The forces are those of its calculated antiferromagnetic order at 0 K."]}, "run_times": {"this_property": ["r²SCAN+U single point, 280 runs (spin-polarised): from 9 s (20 atoms, 96 k-points) to 33 s (40 atoms, 48 k-points) on 16 vCPUs, summing to 1.7 h.", "PBEsol+U single point (20 atoms, 60 k-points, spin-polarised): 28 s on 4 vCPUs (AMD EPYC).", "PBEsol+U single point (20 atoms, 224 k-points, spin-polarised): 31 s on 16 vCPUs (Intel Xeon).", "PBEsol+U relaxation (20 atoms, 60 k-points, spin-polarised, 5 steps): 18 s on 16 vCPUs (AMD EPYC).", "PBEsol+U single point with band energies, 3 runs (20 atoms, 224 k-points, spin-polarised): from 22 s (bands at 15 k-points) to 58 s (bands at 192 k-points) on 16 vCPUs (AMD EPYC), summing to 1.7 min.", "PBEsol+U DFPT permittivity and Born charges with their ground state (20 atoms, 60 k-points, further k-points of its own for the field's response, spin-polarised): 38 s on 16 vCPUs (AMD EPYC).", "phonopy, phonon spectrum and thermal properties from given force constants (10 atoms): 7 s on 4 vCPUs (AMD EPYC).", "phonopy, phonon density of states from given force constants (10 atoms): 4 s on 4 vCPUs (AMD EPYC).", "phonopy, phonon dispersion from given force constants (10 atoms): 1 s on 4 vCPUs (AMD EPYC).", "Together these used 29 vCPU-hours."]}}